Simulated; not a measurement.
{"material": "amorphous SiO₂/largely crystalline HfO₂ with an oxide layer of 75% Al and 25% Pb", "family": "dipole layers between amorphous silica and largely crystalline hafnia", "design": {"dopant": "Pb", "codopant": "Al", "share": 75}, "added_cations_1e14_per_cm2": {"Al": 5.44, "Pb": 1.81}, "method": "Learned potentials made this structure. NEP89 quenched the two films, and PET-MAD relaxed them, and then, with every mass set to 25 u, melted the middle of the stack at 5000 K, held it at 3200 K for 4.5 ps, cooled it to 1400 K in 9 ps and then to 100 K, and relaxed it. r²SCAN at 500 eV (PAW, Γ point, dipole correction) then relaxed it for up to 12 steps, towards 0.12 eV/Å. Atoms tagged 0 stayed where the potentials put them, and those tagged 2 moved as one body. The undoped stacks' and crystalline oxides' values were calculated beforehand in the DFT code, with the same PAW files. A threshold shift is the vacuum step of a blank, which is the same stack with a layer of HfO₂, less this stack's.", "check_against_measurements": "This method missed its check: for six elements, differences between mean shifts were 0.32 V off, where 0.25 was allowed and predicting no change gives 0.44. That supports a large change's direction, and not its size. The other quantities are unchecked. Measured with Al alone, in other stacks: +40 mV for each 10¹⁴/cm² (Suarez-Segovia et al., IEEE Electron Device Letters), and +0.12 V for 0.56 nm of its oxide (Zheng et al., IEEE Transactions on Electron Devices, 2022). No measured shift was compared for Pb.", "limits": "There is no silicon channel, gate metal or fixed charge, and the layer was put at the interface by hand. The potentials have no explicit long-range electrostatics. PET-MAD's energies favour large dipoles more than r²SCAN's do, so it probably exaggerates differences between layers. The slab's free faces can set its gap. The melt's height is fixed by an assumed volume for each oxide, which the added thickness mostly repeats.", "note": "This is one small glass. Its step scatters from glass to glass by 0.6 to 1.2 V, depending on the layer, so only the mean of many is a prediction. A state's shares are as the DFT code divides it among the atoms, and another division would give other shares.", "zero_of_the_shifts": "The blank only adds HfO₂ to HfO₂, which should shift nothing, yet its vacuum step lies 0.26 ± 0.05 V from that of the stack with no layer, for an unknown cause. So the zero of these shifts is unsure by about that much, and those from the blank were mostly more negative than the measured ones. This layer's mean shift is negative from the blank and positive from the stack with no layer, so the calculation doesn't show which way it moves a threshold.", "threshold_shift_of_all_cells_V": {"mean": -0.208, "standard_error": 0.081, "cells": 128, "mean_from_the_stack_with_no_layer": 0.057}, "r2SCAN": {"vacuum_step_hafnia_less_silica_eV": -2.878, "slab_gap_eV": 1.002, "highest_filled_state_shares": {"O": 0.94, "Si": 0.06, "Hf": 0.0, "Al": 0.0, "Pb": 0.0}, "lowest_empty_state_shares": {"O": 0.4, "Si": 0.0, "Hf": 0.6, "Al": 0.0, "Pb": 0.0}, "threshold_shift_V": 1.862, "largest_force_left_eV_per_angstrom": 0.068, "dopants": {"Al": {"effective_coordination_number": 4.37, "oxygen_bond_angstrom": 1.797, "share_of_its_oxygens_on_Si": 0.27, "share_of_its_oxygens_on_Hf": 0.86}, "Pb": {"effective_coordination_number": 3.81, "oxygen_bond_angstrom": 2.365, "share_of_its_oxygens_on_Si": 0.0, "share_of_its_oxygens_on_Hf": 1.0}}, "Si_O_Si_bridges": 44, "oxygens_on_one_Si": 8, "O_O_bonds": 0}, "structure_from_the_learned_potentials": {"cell_angstrom": [10.5, 10.5, 29.0], "elements": "O Si O O O Si Si Si Si O O Si O O O O Si O O O O O O Si O Si O O O O O Si O O O O Si O O Si O O Si O Si Si O O O Si Si Si Si O Si Si O Si O O O Si Si O O O O O O O O O O Hf O O O Hf Hf Hf O O O Hf O O O O Hf Hf Hf Hf O Hf Hf O O O O O Hf Hf O O O Hf Hf Hf O O O O O O O Hf O O O O O O O Hf O O Hf Hf Hf O O Hf O O O O Hf O O O O O O Hf O Al Pb Al O Al O O O O O Al Al Al Pb O O O O", "tags": "1001110111111100000110001101011101111010101110000101000111010000011100012222111221212111111121221122212122212222111211122112121221112211221122121111111111111111111", "positions_angstrom": [[4.557, 10.4, 12.085], [4.524, 10.298, 5.938], [1.972, 4.996, 6.484], [3.138, 10.43, 9.837], [1.514, 3.214, 15.831], [3.512, 3.028, 11.853], [3.104, 3.962, 7.055], [0.361, 6.987, 14.555], [5.708, 9.363, 11.38], [9.197, 6.374, 10.206], [9.299, 6.522, 14.388], [0.549, 8.93, 12.084], [2.636, 1.699, 11.633], [0.085, 4.044, 10.508], [4.598, 0.019, 7.576], [3.506, 0.895, 5.275], [0.924, 6.164, 6.95], [7.426, 4.479, 6.332], [9.435, 8.549, 8.648], [0.556, 8.198, 13.521], [7.094, 10.054, 11.81], [1.912, 10.171, 6.88], [0.801, 6.593, 8.519], [9.848, 1.529, 6.283], [3.324, 7.843, 17.212], [8.638, 5.073, 14.546], [3.828, 8.836, 5.714], [8.699, 1.707, 12.061], [4.62, 3.964, 6.388], [3.339, 6.601, 12.521], [4.79, 5.956, 10.238], [10.243, 7.376, 9.5], [3.237, 8.404, 8.233], [4.4, 2.694, 13.186], [6.796, 2.911, 13.279], [2.488, 4.197, 12.239], [3.012, 0.177, 11.406], [7.57, 10.186, 7.532], [0.614, 7.317, 16.105], [2.565, 8.672, 6.759], [0.587, 8.074, 10.72], [9.697, 3.078, 6.689], [8.123, 3.18, 12.416], [5.526, 7.885, 11.981], [4.825, 6.407, 11.8], [2.15, 1.126, 6.158], [9.974, 0.565, 7.596], [9.91, 5.659, 6.566], [6.497, 2.114, 6.919], [4.699, 4.529, 9.436], [7.138, 0.727, 6.348], [8.556, 0.241, 11.452], [8.919, 4.444, 7.037], [8.658, 4.427, 8.656], [4.135, 9.626, 8.861], [9.203, 4.7, 10.159], [5.423, 9.277, 9.79], [2.668, 5.341, 13.346], [6.092, 4.233, 8.534], [1.934, 9.771, 12.135], [2.488, 2.455, 7.054], [8.942, 10.105, 8.414], [6.124, 3.7, 6.99], [1.508, 7.546, 6.276], [8.492, 1.073, 5.503], [7.97, 4.136, 11.127], [8.672, 0.276, 9.854], [9.724, 9.847, 12.097], [3.309, 4.565, 8.52], [6.03, 0.002, 5.402], [0.724, 1.404, 5.426], [4.447, 3.366, 10.571], [3.624, 2.756, 21.907], [5.374, 3.872, 22.188], [0.127, 5.282, 21.706], [5.367, 5.243, 23.657], [10.278, 9.416, 17.838], [5.119, 0.957, 14.151], [4.959, 8.231, 18.36], [7.127, 1.289, 23.298], [7.125, 0.033, 21.716], [3.35, 2.578, 18.36], [1.873, 10.493, 23.67], [3.504, 3.49, 16.224], [7.121, 8.006, 21.899], [5.239, 9.507, 20.045], [0.608, 1.404, 17.897], [9.003, 9.352, 20.161], [1.46, 8.061, 17.808], [3.908, 0.767, 19.614], [0.146, 0.045, 19.62], [10.284, 2.952, 16.555], [3.612, 5.283, 21.706], [7.289, 2.837, 19.223], [8.878, 3.871, 22.191], [8.871, 5.246, 23.658], [9.002, 4.418, 16.024], [5.522, 3.997, 20.058], [8.879, 10.494, 23.668], [5.374, 10.494, 23.671], [5.372, 9.124, 22.198], [3.792, 4.861, 19.406], [3.621, 0.032, 21.714], [1.48, 6.448, 18.944], [0.126, 2.756, 21.909], [3.618, 6.534, 23.292], [1.875, 3.874, 22.195], [0.024, 5.31, 19.601], [0.126, 0.034, 21.71], [0.12, 8.008, 21.902], [5.378, 2.436, 23.717], [1.867, 7.686, 23.721], [8.64, 4.122, 20.103], [4.968, 6.535, 19.482], [6.954, 4.797, 18.048], [3.626, 1.287, 23.298], [9.033, 6.483, 19.122], [4.026, 10.227, 17.925], [6.997, 7.994, 19.023], [1.877, 2.436, 23.725], [5.372, 7.684, 23.72], [4.329, 9.716, 14.86], [5.861, 1.412, 19.499], [7.119, 6.537, 23.287], [8.588, 1.33, 19.532], [7.117, 5.282, 21.702], [7.263, 10.175, 19.559], [8.872, 9.124, 22.194], [0.126, 1.285, 23.298], [1.881, 1.282, 20.043], [1.778, 9.898, 16.24], [7.119, 6.008, 19.643], [7.128, 2.757, 21.904], [8.868, 7.686, 23.718], [1.628, 9.175, 19.72], [7.486, 10.193, 17.55], [1.87, 9.124, 22.195], [3.62, 8.007, 21.907], [3.697, 4.995, 17.481], [0.265, 3.777, 18.304], [1.871, 5.244, 23.668], [8.876, 2.437, 23.724], [5.95, 7.865, 16.699], [0.12, 6.538, 23.291], [5.565, 5.328, 12.681], [0.305, 0.116, 16.683], [4.515, 7.441, 15.118], [7.785, 0.919, 16.352], [3.822, 1.496, 15.654], [7.038, 4.095, 16.422], [1.293, 5.77, 14.048], [1.944, 4.054, 20.089], [6.795, 0.681, 14.989], [9.544, 1.057, 15.889], [7.657, 2.516, 17.174], [3.432, 10.375, 16.241], [5.597, 4.093, 13.918], [1.631, 2.639, 18.933], [8.23, 7.983, 17.049], [3.661, 4.798, 14.546], [9.123, 4.001, 13.456], [5.519, 3.458, 15.688], [7.038, 5.16, 14.876]]}, "structure_after_r2SCAN": {"cell_angstrom": [10.5, 10.5, 29.0], "elements": "O Si O O O Si Si Si Si O O Si O O O O Si O O O O O O Si O Si O O O O O Si O O O O Si O O Si O O Si O Si Si O O O Si Si Si Si O Si Si O Si O O O Si Si O O O O O O O O O O Hf O O O Hf Hf Hf O O O Hf O O O O Hf Hf Hf Hf O Hf Hf O O O O O Hf Hf O O O Hf Hf Hf O O O O O O O Hf O O O O O O O Hf O O Hf Hf Hf O O Hf O O O O Hf O O O O O O Hf O Al Pb Al O Al O O O O O Al Al Al Pb O O O O", "tags": "1001110111111100000110001101011101111010101110000101000111010000011100012222111221212111111121221122212122212222111211122112121221112211221122121111111111111111111", "positions_angstrom": [[4.58, 10.46, 12.036], [4.524, 10.298, 5.938], [1.972, 4.996, 6.484], [3.149, 10.469, 9.811], [1.667, 3.275, 15.682], [3.546, 3.08, 11.818], [3.104, 3.962, 7.055], [0.464, 7.046, 14.499], [5.735, 9.424, 11.352], [9.195, 6.383, 10.191], [9.409, 6.582, 14.296], [0.581, 8.968, 12.044], [2.67, 1.755, 11.628], [0.042, 4.032, 10.632], [4.598, 0.019, 7.576], [3.506, 0.895, 5.275], [0.924, 6.164, 6.95], [7.426, 4.479, 6.332], [9.435, 8.549, 8.648], [0.664, 8.273, 13.502], [7.094, 10.14, 11.829], [1.912, 10.171, 6.88], [0.801, 6.593, 8.519], [9.848, 1.529, 6.283], [3.484, 7.923, 17.085], [8.756, 5.132, 14.452], [3.828, 8.836, 5.714], [8.772, 1.725, 12.039], [4.62, 3.964, 6.388], [3.412, 6.658, 12.452], [4.82, 6.004, 10.179], [10.244, 7.375, 9.494], [3.237, 8.404, 8.233], [4.475, 2.778, 13.134], [6.873, 2.93, 13.23], [2.532, 4.252, 12.202], [3.032, 0.239, 11.373], [7.57, 10.186, 7.532], [0.716, 7.376, 16.053], [2.565, 8.672, 6.759], [0.605, 8.085, 10.707], [9.697, 3.078, 6.689], [8.212, 3.208, 12.348], [5.584, 7.944, 11.958], [4.897, 6.464, 11.728], [2.15, 1.126, 6.158], [9.974, 0.565, 7.596], [9.91, 5.659, 6.566], [6.497, 2.114, 6.919], [4.71, 4.558, 9.407], [7.138, 0.727, 6.348], [8.588, 0.263, 11.445], [8.919, 4.444, 7.037], [8.658, 4.427, 8.656], [4.135, 9.626, 8.861], [9.235, 4.695, 10.158], [5.438, 9.298, 9.775], [2.752, 5.404, 13.28], [6.092, 4.233, 8.534], [1.947, 9.837, 12.086], [2.488, 2.455, 7.054], [8.942, 10.105, 8.414], [6.124, 3.7, 6.99], [1.508, 7.546, 6.276], [8.492, 1.073, 5.503], [7.937, 4.181, 11.108], [8.666, 0.267, 9.853], [9.723, 9.836, 12.103], [3.309, 4.565, 8.52], [6.03, 0.002, 5.402], [0.724, 1.404, 5.426], [4.49, 3.402, 10.549], [3.79, 2.87, 21.766], [5.541, 3.986, 22.047], [0.294, 5.397, 21.565], [5.534, 5.357, 23.516], [10.454, 9.521, 17.714], [5.307, 1.064, 14.03], [5.12, 8.32, 18.208], [7.293, 1.404, 23.156], [7.291, 0.147, 21.574], [3.511, 2.664, 18.238], [2.039, 10.607, 23.528], [3.647, 3.564, 16.101], [7.288, 8.121, 21.757], [5.398, 9.6, 19.909], [0.776, 1.502, 17.757], [9.168, 9.459, 20.027], [1.629, 8.162, 17.687], [4.065, 0.861, 19.466], [0.305, 0.157, 19.474], [10.443, 3.042, 16.402], [3.779, 5.397, 21.565], [7.448, 2.926, 19.09], [9.044, 3.985, 22.05], [9.037, 5.36, 23.517], [9.141, 4.518, 15.947], [5.69, 4.108, 19.926], [9.046, 10.608, 23.526], [5.541, 10.608, 23.53], [5.538, 9.238, 22.057], [3.944, 4.962, 19.264], [3.788, 0.146, 21.573], [1.644, 6.553, 18.844], [0.293, 2.87, 21.767], [3.784, 6.648, 23.15], [2.041, 3.988, 22.053], [0.179, 5.402, 19.446], [0.292, 0.148, 21.569], [0.287, 8.122, 21.76], [5.544, 2.55, 23.576], [2.033, 7.801, 23.58], [8.807, 4.217, 19.97], [5.13, 6.624, 19.334], [7.098, 4.877, 17.921], [3.792, 1.401, 23.156], [9.186, 6.564, 18.96], [4.197, 10.313, 17.79], [7.158, 8.088, 18.895], [2.043, 2.55, 23.584], [5.539, 7.798, 23.578], [4.526, 9.799, 14.748], [6.019, 1.508, 19.366], [7.286, 6.651, 23.146], [8.758, 1.428, 19.393], [7.284, 5.396, 21.561], [7.425, 10.261, 19.414], [9.039, 9.238, 22.053], [0.293, 1.399, 23.157], [2.027, 1.395, 19.917], [1.954, 9.978, 16.134], [7.264, 6.097, 19.499], [7.295, 2.871, 21.763], [9.034, 7.8, 23.577], [1.808, 9.29, 19.604], [7.662, 10.281, 17.427], [2.037, 9.238, 22.054], [3.786, 8.121, 21.766], [3.82, 5.083, 17.356], [0.438, 3.875, 18.155], [2.038, 5.358, 23.527], [9.042, 2.551, 23.583], [6.121, 7.946, 16.568], [0.287, 6.652, 23.15], [5.665, 5.411, 12.613], [0.479, 0.208, 16.543], [4.715, 7.536, 14.936], [7.956, 1.004, 16.221], [3.992, 1.572, 15.547], [7.173, 4.17, 16.302], [1.402, 5.831, 14.024], [2.1, 4.15, 19.953], [6.968, 0.726, 14.876], [9.711, 1.145, 15.764], [7.795, 2.592, 17.046], [3.609, 10.452, 16.104], [5.7, 4.16, 13.813], [1.79, 2.738, 18.794], [8.399, 8.061, 16.903], [3.782, 4.884, 14.459], [9.212, 4.004, 13.418], [5.651, 3.534, 15.592], [7.161, 5.231, 14.777]]}, "run_times": ["melt and quench of 2 cells with the learned potential PET-MAD, 64 runs (163 atoms): 2,264 to 5,360 s each on 4 vCPUs (AMD EPYC, Intel Xeon).", "r²SCAN relaxation, 128 runs (163 atoms): 98 to 851 s each on 16 vCPUs (AMD EPYC, Intel Xeon).", "HSE06 single point, 4 runs (163 atoms): 408 to 839 s each on 16 vCPUs (AMD EPYC, Intel Xeon)."]}